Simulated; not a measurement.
{"material": "amorphous Zr₅₄Cu₄₆", "family": "amorphous metals", "design": {"base": "Cu", "second": "Zr", "second_percent": 54, "third": null, "third_percent": 0, "fourth": null, "fourth_percent": 0}, "nominal_atomic_percent": {"Cu": 46.0, "Zr": 54.0}, "method": "One cell of this glass, which learned potentials quenched from the melt and DFT then relaxed. One cell's values scatter about the glass's. So fast a quench leaves more disorder than a real glass has, and the composition may really crystallise or unmix. VASP then calculated the cells in r²SCAN at one k-point, without spin. A cell counts as relaxed if no force is over 0.15 eV/Å. For the moduli, our DFT code relaxed the atoms of this cell further, to a tolerance of 0.01 eV/Å, in r²SCAN at one k-point, at VASP's volume and with spin treated as in VASP. No atom moved by more than 0.05 Å. Our DFT code then relaxed the atoms again under each of six strains, at ±1%. A cell gives no moduli if an atom then moves by over 0.15 Å. One k-point is coarse for a metal, so a finer mesh could move the moduli either way. The moduli are Voigt's averages, an upper bound. Neighbours are counted within the mean of their solid-angle shells, and their means are over the atoms. The mean bond length is over all those pairs. The check against measurements used each kind of bond's median instead, and not this mean. The formation energy is from the elements' crystals and molecules, whose runs had their own cutoff and k-meshes, with no correction.", "check_against_measurements": {"summary": "Against measurements on amorphous metals, this method's mean error, and its root-mean-square error in a change, were: density 3% high and 9% (31 cases); Young's modulus 9% low and 17% (58 cases, and 2 with no value). Over amorphous materials of all sorts, they were 1% high and 2% for 50 bond lengths, and 1% high and 13% for 53 coordination numbers. No formation energy or thermal conductivity was compared. Magnetisations were compared almost only for alloys rich in Fe, Co and Ni. The spins start parallel, so a dilute alloy can keep a moment here and really be no ferromagnet, as Co₄₅Y₅₅ did, with 0.12 T. Moduli for which DFT relaxed the atoms under strain, as here, weren't compared with measurements. In those that were, a learned potential proposed how the atoms shift, which relaxes them less fully, and so gives stiffer values. So this record's method is probably further below measured moduli, on average, than that comparison shows.", "properties": {"density": {"bar": "missed, with an error in a change of 9%, against a bar of 5.5% and 80% for predicting no change", "least_change_taken_as_resolved": "10%"}, "Young's modulus": {"bar": "unchecked", "least_change_taken_as_resolved": "22%"}}}, "atoms_in_the_cell": {"Cu": 46, "Zr": 54}, "density_g_per_cm3": 7.285, "youngs_modulus_gpa": 71.798, "mean_coordination": 12.2, "mean_bond_length_angstrom": 2.975, "formation_energy_ev_per_atom": -0.041, "bulk_modulus_gpa": 112.437, "shear_modulus_gpa": 25.76, "failures": [], "structure_from_the_learned_potential": {"cubic_cell_side_angstrom": 12.141, "positions_angstrom": {"Cu": [[7.259, 4.347, 4.819], [2.114, 11.316, 4.939], [12.091, 2.706, 9.939], [4.21, 7.703, 1.086], [10.297, 4.299, 9.325], [7.504, 10.856, 0.947], [10.95, 5.59, 7.286], [5.577, 3.083, 3.178], [4.867, 1.963, 11.104], [7.171, 6.753, 4.129], [1.527, 2.342, 8.202], [0.579, 0.145, 7.349], [9.313, 1.956, 8.708], [4.101, 2.84, 1.077], [7.885, 1.071, 0.38], [1.065, 9.294, 4.089], [1.358, 8.608, 1.803], [10.172, 9.273, 10.058], [3.481, 4.151, 4.509], [7.191, 2.067, 10.045], [3.913, 7.112, 7.766], [9.573, 5.111, 11.971], [10.574, 2.08, 4.528], [4.754, 8.393, 10.587], [7.957, 4.432, 10.309], [5.136, 10.0, 0.397], [10.8, 8.282, 7.695], [8.71, 10.138, 2.956], [1.311, 7.611, 7.69], [6.328, 10.31, 3.485], [9.314, 7.394, 0.644], [3.816, 10.933, 10.189], [9.406, 7.425, 3.465], [2.755, 11.199, 7.533], [2.894, 8.985, 8.997], [0.618, 1.796, 3.41], [2.377, 6.195, 5.998], [9.591, 9.802, 0.327], [3.992, 5.191, 12.13], [1.954, 6.579, 0.588], [0.756, 4.708, 8.666], [11.926, 6.814, 9.364], [8.692, 2.161, 6.082], [4.972, 7.939, 3.738], [0.339, 9.877, 6.386], [11.33, 0.541, 9.464]], "Zr": [[6.623, 3.356, 0.422], [5.173, 5.498, 2.423], [3.208, 4.212, 7.479], [5.222, 10.003, 8.266], [0.6, 1.772, 0.453], [11.93, 11.092, 11.758], [3.338, 1.473, 3.275], [2.3, 1.61, 5.887], [1.113, 11.402, 2.248], [7.747, 4.055, 7.655], [3.096, 8.943, 5.975], [1.791, 0.371, 9.927], [5.259, 5.876, 5.785], [6.421, 7.002, 8.597], [9.063, 11.693, 10.43], [9.686, 9.359, 5.351], [9.269, 6.738, 9.667], [11.849, 7.93, 11.762], [8.27, 9.507, 8.091], [11.07, 9.245, 2.423], [4.382, 1.329, 8.449], [11.489, 11.772, 4.621], [8.555, 6.8, 6.495], [11.248, 2.82, 7.107], [8.122, 11.931, 4.825], [9.893, 4.814, 4.748], [8.178, 2.366, 3.199], [5.318, 4.279, 9.644], [6.467, 6.381, 11.742], [9.777, 2.491, 11.345], [2.611, 3.323, 10.67], [3.298, 0.257, 0.443], [6.134, 11.874, 10.878], [10.04, 0.165, 1.75], [7.398, 9.001, 10.953], [0.006, 4.821, 11.502], [6.426, 8.915, 5.749], [8.327, 5.289, 2.114], [7.172, 0.411, 7.729], [10.156, 11.778, 7.292], [11.985, 7.267, 5.384], [5.908, 0.461, 2.168], [3.732, 10.127, 2.826], [2.482, 6.865, 3.416], [10.891, 3.35, 2.099], [5.507, 2.474, 5.793], [11.672, 6.155, 2.386], [4.884, 11.7, 5.58], [7.013, 8.306, 1.923], [1.961, 4.193, 1.851], [0.742, 4.293, 4.744], [0.41, 9.849, 9.047], [2.678, 6.483, 10.07], [2.475, 9.427, 11.806]]}}, "structure_relaxed_by_dft": {"cubic_cell_side_angstrom": 12.14, "positions_angstrom": {"Cu": [[7.234, 4.265, 4.818], [1.995, 11.326, 4.879], [12.079, 2.846, 9.82], [4.244, 7.616, 1.083], [10.219, 4.378, 9.255], [7.622, 10.857, 0.914], [11.053, 5.646, 7.28], [5.56, 2.986, 3.158], [4.881, 1.918, 11.154], [7.281, 6.73, 4.269], [1.473, 2.582, 7.998], [0.539, 0.209, 7.233], [9.263, 2.006, 8.733], [4.104, 2.836, 1.077], [7.84, 1.053, 0.375], [1.063, 9.253, 4.032], [1.351, 8.525, 1.803], [10.246, 9.445, 9.94], [3.483, 4.108, 4.549], [7.169, 2.007, 10.168], [3.923, 7.09, 7.682], [9.543, 5.053, 12.072], [10.535, 1.957, 4.606], [4.863, 8.614, 10.61], [7.962, 4.467, 10.311], [5.331, 9.854, 0.721], [10.811, 8.342, 7.683], [8.792, 10.523, 2.995], [1.314, 7.52, 7.695], [6.354, 10.356, 3.377], [9.459, 7.362, 0.665], [3.387, 10.973, 9.943], [9.552, 7.232, 3.558], [2.711, 11.263, 7.445], [2.929, 8.864, 8.967], [0.572, 1.689, 3.427], [2.36, 6.147, 6.01], [9.749, 9.817, 0.224], [4.073, 5.164, 0.09], [1.952, 6.503, 0.61], [0.882, 4.886, 8.623], [11.923, 6.891, 9.371], [8.596, 2.139, 6.083], [5.036, 7.939, 3.625], [0.302, 9.886, 6.327], [11.269, 0.652, 9.414]], "Zr": [[6.698, 3.378, 0.476], [5.23, 5.462, 2.492], [3.397, 4.241, 7.489], [5.145, 10.087, 8.224], [0.62, 1.91, 0.374], [12.051, 11.243, 11.518], [3.294, 1.383, 3.191], [2.349, 1.605, 5.823], [1.017, 11.36, 2.091], [7.498, 3.976, 7.689], [3.055, 8.947, 5.959], [1.76, 0.713, 9.762], [5.292, 5.87, 5.739], [6.38, 6.983, 8.666], [8.959, 11.771, 10.443], [9.579, 9.164, 5.336], [9.322, 6.833, 9.84], [11.92, 8.038, 11.716], [8.223, 9.57, 8.062], [11.006, 9.152, 2.426], [4.411, 1.354, 8.461], [11.309, 11.594, 4.486], [8.54, 6.71, 6.688], [11.135, 2.865, 7.089], [8.057, 11.731, 5.168], [9.851, 4.767, 4.785], [8.109, 2.153, 3.228], [5.293, 4.309, 9.805], [6.519, 6.439, 11.86], [9.801, 2.492, 11.327], [2.626, 3.463, 10.674], [3.18, 0.26, 0.365], [5.86, 11.652, 10.881], [10.147, 0.183, 1.552], [7.509, 9.006, 11.038], [12.119, 4.911, 11.396], [6.341, 8.907, 5.697], [8.306, 5.208, 2.236], [7.13, 0.449, 7.907], [10.163, 11.699, 7.323], [11.978, 7.272, 5.346], [5.799, 0.398, 2.014], [3.666, 10.129, 2.869], [2.521, 6.83, 3.475], [10.784, 3.276, 2.151], [5.51, 2.399, 5.774], [11.713, 6.057, 2.377], [4.85, 11.66, 5.457], [7.34, 8.301, 2.085], [2.039, 4.17, 1.986], [0.695, 4.256, 4.84], [0.529, 9.896, 8.99], [2.864, 6.552, 10.189], [2.59, 9.421, 11.868]]}}, "run_times": ["melt and quench on the learned potential PET-MAD-S 1.6, 6 runs (100 atoms): 4,202 to 6,326 s each on 4 vCPUs (AMD EPYC, Intel Xeon).", "tight r²SCAN relaxation in our DFT code, 6 runs (100 atoms): 45 to 145 s each on 16 vCPUs (AMD EPYC, Intel Xeon).", "r²SCAN relaxations in our DFT code at a strain of each sign, 31 runs (100 atoms): 62 to 221 s each on 16 vCPUs (AMD EPYC, Intel Xeon)."]}